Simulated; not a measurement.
{"material": "amorphous Ta₀.₈Mg₀.₂O₂.₂ on GaN", "family": "amorphous insulators on GaN and silicon carbide", "design": {"channel": "GaN", "host": "Ta", "guest": "Mg", "share": 0.2, "nitrogen": 0}, "what": "one periodic stack of amorphous Ta₀.₈Mg₀.₂O₂.₂ and GaN(0001), with two interfaces", "formula": "Ga120Mg7Ta28H18N120O86", "method": "Quenched from the melt with the learned potential PET-MAD, and partly relaxed in r²SCAN with the channel's inner planes held. The barriers use this stack's line-up, HSE06 edges for the channel, and dielectric-dependent PBE0 edges for the vibrating glass. The channel is two mirrored halves, whose backs are capped with hydrogen and face each other across a gap.", "check_against_measurements": {"summary": "Barriers for holes were compared with 18 photoemission values from three groups, mostly of simple oxides on GaN. A change of insulator within one group's values was 0.63 eV off, against 1.03 eV for predicting no change, but among the metal oxides alone it was hardly better than predicting no change. Barriers for electrons failed the same check (1.6 eV off, no better than no change), and oxynitrides, the interface's own dipole and the other properties are unchecked.", "properties": {"barrier for holes": {"bar": "missed, with an error in a change of 0.63 eV, where 0.5 was allowed and predicting no change gives 1.03", "least_change_taken_as_resolved": "0.65 eV"}}, "failed": {"barrier for electrons": "an error in a change of 1.63 eV, against a bar of 0.50 and 1.60 for predicting no change"}}, "known_limit": "Against 12 measured cases on GaN and SiC, ten of this method's conduction edges were within about 0.8 eV, as often high as low. MgO's was about 3 eV too low, and that of an oxide of Al and Ti 1.5 eV too high. So a change in the barrier for electrons between insulators was no better than predicting none.", "caveats": ["By our own rule, a cell is partly crystallised if its cations' strongest Bragg peak is over half a perfect crystal's. Glassy ones have 0.15 to 0.4 of it, and some lie between.", "The hybrid's gaps of these glasses can miss those of real films by about 2 eV either way. Silica's is 9.9 eV against a measured 8.9 (Afanas'ev and Stesmans, 2000), and MgO's barriers on GaN are 2.3 eV for holes and 0.1 for electrons, against a measured 1.2 and 2.8 (Supardan and colleagues, 2019)."], "against_photoemission": "This very pair wasn't compared. In the check's Ta₂O₅ on GaN, the insulator's conduction edge over the channel's valence edge is 0.78 eV above one group's measured value, and the barrier for holes is 0.44 eV above one group's measured value. This design may miss by another amount.", "quench_ps": 13.8, "partly_crystallised": false, "strongest_bragg_peak_of_the_cations": 0.257, "barriers_ev": {"electrons": 2.038, "holes": 0.718}, "r2scan_gap_at_one_k_point_ev": 2.325, "largest_force_left_ev_angstrom": 0.041, "structure_from_learned_potential": {"lattice_angstrom": [[9.567, 5.524, 0.0], [-9.567, 5.524, 0.0], [0.0, 0.0, 47.03]], "sites_fractional": [["Ga", 0.9971, 0.4939, 0.5965], ["Ga", 0.159, 0.828, 0.5989], ["Ga", 0.003, 0.9996, 0.5935], ["Ga", 0.1694, 0.3323, 0.5968], ["Ga", 0.3319, 0.6588, 0.5967], ["Ga", 0.3345, 0.1643, 0.5964], ["Ga", 0.5071, 0.5013, 0.5961], ["Ga", 0.6664, 0.8355, 0.5966], ["Ga", 0.4973, 0.9961, 0.5894], ["Ga", 0.6702, 0.3325, 0.5986], ["Ga", 0.8372, 0.6716, 0.5973], ["Ga", 0.836, 0.1622, 0.5969], ["N", 0.1657, 0.6639, 0.5841], ["N", 0.328, 0.9929, 0.5829], ["N", 0.1712, 0.1676, 0.5823], ["N", 0.3384, 0.4975, 0.5823], ["N", 0.4961, 0.8283, 0.5823], ["N", 0.5041, 0.3318, 0.5838], ["N", 0.6697, 0.6707, 0.5833], ["N", 0.8337, 0.9982, 0.5823], ["N", 0.667, 0.1644, 0.5836], ["N", 0.8329, 0.5007, 0.5835], ["N", 0.0009, 0.831, 0.5816], ["N", 0.0006, 0.329, 0.5828], ["Ga", 0.1665, 0.6667, 0.5422], ["Ga", 0.3302, 0.9985, 0.5408], ["Ga", 0.1676, 0.1676, 0.5411], ["Ga", 0.3339, 0.4994, 0.5413], ["Ga", 0.4993, 0.8307, 0.5405], ["Ga", 0.501, 0.3334, 0.5419], ["Ga", 0.6676, 0.6673, 0.5416], ["Ga", 0.8332, 0.9999, 0.541], ["Ga", 0.6686, 0.1687, 0.541], ["Ga", 0.8335, 0.5007, 0.5419], ["Ga", 0.0, 0.8321, 0.5409], ["Ga", 0.0007, 0.3331, 0.5415], ["N", 0.0, 0.5, 0.5278], ["N", 0.1667, 0.8333, 0.5278], ["N", 0.0, 0.0, 0.5278], ["N", 0.1667, 0.3333, 0.5278], ["N", 0.3333, 0.6667, 0.5278], ["N", 0.3333, 0.1667, 0.5278], ["N", 0.5, 0.5, 0.5278], ["N", 0.6667, 0.8333, 0.5278], ["N", 0.5, 0.0, 0.5278], ["N", 0.6667, 0.3333, 0.5278], ["N", 0.8333, 0.6667, 0.5278], ["N", 0.8333, 0.1667, 0.5278], ["Ga", 0.0, 0.5, 0.4861], ["Ga", 0.1667, 0.8333, 0.4861], ["Ga", 0.0, 0.0, 0.4861], ["Ga", 0.1667, 0.3333, 0.4861], ["Ga", 0.3333, 0.6667, 0.4861], ["Ga", 0.3333, 0.1667, 0.4861], ["Ga", 0.5, 0.5, 0.4861], ["Ga", 0.6667, 0.8333, 0.4861], ["Ga", 0.5, 0.0, 0.4861], ["Ga", 0.6667, 0.3333, 0.4861], ["Ga", 0.8333, 0.6667, 0.4861], ["Ga", 0.8333, 0.1667, 0.4861], ["N", 0.1667, 0.6667, 0.4725], ["N", 0.3333, 1.0, 0.4725], ["N", 0.1667, 0.1667, 0.4725], ["N", 0.3333, 0.5, 0.4725], ["N", 0.5, 0.8333, 0.4725], ["N", 0.5, 0.3333, 0.4725], ["N", 0.6667, 0.6667, 0.4725], ["N", 0.8333, 1.0, 0.4725], ["N", 0.6667, 0.1667, 0.4725], ["N", 0.8333, 0.5, 0.4725], ["N", 0.0, 0.8333, 0.4725], ["N", 1.0, 0.3333, 0.4725], ["Ga", 0.1667, 0.6667, 0.4309], ["Ga", 0.3333, 1.0, 0.4309], ["Ga", 0.1667, 0.1667, 0.4309], ["Ga", 0.3333, 0.5, 0.4309], ["Ga", 0.5, 0.8333, 0.4309], ["Ga", 0.5, 0.3333, 0.4309], ["Ga", 0.6667, 0.6667, 0.4309], ["Ga", 0.8333, 1.0, 0.4309], ["Ga", 0.6667, 0.1667, 0.4309], ["Ga", 0.8333, 0.5, 0.4309], ["Ga", 0.0, 0.8333, 0.4309], ["Ga", 1.0, 0.3333, 0.4309], ["N", 0.0, 0.5, 0.4173], ["N", 0.1667, 0.8333, 0.4173], ["N", 0.0, 0.0, 0.4173], ["N", 0.1667, 0.3333, 0.4173], ["N", 0.3333, 0.6667, 0.4173], ["N", 0.3333, 0.1667, 0.4173], ["N", 0.5, 0.5, 0.4173], ["N", 0.6667, 0.8333, 0.4173], ["N", 0.5, 0.0, 0.4173], ["N", 0.6667, 0.3333, 0.4173], ["N", 0.8333, 0.6667, 0.4173], ["N", 0.8333, 0.1667, 0.4173], ["Ga", 0.0, 0.5, 0.3757], ["Ga", 0.1667, 0.8333, 0.3757], ["Ga", 0.0, 0.0, 0.3757], ["Ga", 0.1667, 0.3333, 0.3757], ["Ga", 0.3333, 0.6667, 0.3757], ["Ga", 0.3333, 0.1667, 0.3757], ["Ga", 0.5, 0.5, 0.3757], ["Ga", 0.6667, 0.8333, 0.3757], ["Ga", 0.5, 0.0, 0.3757], ["Ga", 0.6667, 0.3333, 0.3757], ["Ga", 0.8333, 0.6667, 0.3757], ["Ga", 0.8333, 0.1667, 0.3757], ["N", 0.1667, 0.6667, 0.3621], ["N", 0.3333, 1.0, 0.3621], ["N", 0.1667, 0.1667, 0.3621], ["N", 0.3333, 0.5, 0.3621], ["N", 0.5, 0.8333, 0.3621], ["N", 0.5, 0.3333, 0.3621], ["N", 0.6667, 0.6667, 0.3621], ["N", 0.8333, 1.0, 0.3621], ["N", 0.6667, 0.1667, 0.3621], ["N", 0.8333, 0.5, 0.3621], ["N", 0.0, 0.8333, 0.3621], ["N", 1.0, 0.3333, 0.3621], ["H", 0.3333, 1.0, 0.3404], ["H", 0.1667, 0.1667, 0.3404], ["H", 0.3333, 0.5, 0.3404], ["H", 0.5, 0.8333, 0.3404], ["H", 0.6667, 0.6667, 0.3404], ["H", 0.6667, 0.1667, 0.3404], ["H", 0.8333, 0.5, 0.3404], ["H", 0.0, 0.8333, 0.3404], ["H", 1.0, 0.3333, 0.3404], ["Ga", 0.0009, 0.5026, 0.0008], ["Ga", 0.1647, 0.8362, 0.0037], ["Ga", 0.0014, 0.0023, 0.9999], ["Ga", 0.1676, 0.3366, 0.9988], ["Ga", 0.3347, 0.6755, 0.9973], ["Ga", 0.3319, 0.1669, 0.9995], ["Ga", 0.4958, 0.4992, 0.0002], ["Ga", 0.6661, 0.8363, 0.9994], ["Ga", 0.5039, 0.0046, 0.0019], ["Ga", 0.6678, 0.3351, 0.0018], ["Ga", 0.8324, 0.673, 0.9992], ["Ga", 0.8334, 0.1666, 0.0017], ["N", 0.1676, 0.6689, 0.0134], ["N", 0.3361, 0.0042, 0.0143], ["N", 0.1667, 0.1703, 0.0132], ["N", 0.3307, 0.5062, 0.0124], ["N", 0.5008, 0.835, 0.0136], ["N", 0.4987, 0.333, 0.0135], ["N", 0.6619, 0.6663, 0.0129], ["N", 0.834, 0.0001, 0.0138], ["N", 0.67, 0.1707, 0.0149], ["N", 0.8346, 0.5061, 0.0128], ["N", 0.9963, 0.8354, 0.015], ["N", 0.0016, 0.3355, 0.014], ["Ga", 0.1676, 0.6665, 0.0552], ["Ga", 0.3343, 0.0015, 0.0556], ["Ga", 0.1665, 0.1672, 0.0549], ["Ga", 0.3326, 0.5012, 0.0544], ["Ga", 0.5, 0.8326, 0.055], ["Ga", 0.4994, 0.3331, 0.0552], ["Ga", 0.666, 0.6667, 0.0547], ["Ga", 0.8335, 0.9995, 0.0552], ["Ga", 0.6674, 0.1671, 0.0559], ["Ga", 0.834, 0.5016, 0.055], ["Ga", 0.9986, 0.8335, 0.0558], ["Ga", 0.0009, 0.3336, 0.0552], ["N", 0.0, 0.5, 0.0688], ["N", 0.1667, 0.8333, 0.0688], ["N", 0.0, 0.0, 0.0688], ["N", 0.1667, 0.3333, 0.0688], ["N", 0.3333, 0.6667, 0.0688], ["N", 0.3333, 0.1667, 0.0688], ["N", 0.5, 0.5, 0.0688], ["N", 0.6667, 0.8333, 0.0688], ["N", 0.5, 0.0, 0.0688], ["N", 0.6667, 0.3333, 0.0688], ["N", 0.8333, 0.6667, 0.0688], ["N", 0.8333, 0.1667, 0.0688], ["Ga", 0.0, 0.5, 0.1104], ["Ga", 0.1667, 0.8333, 0.1104], ["Ga", 0.0, 0.0, 0.1104], ["Ga", 0.1667, 0.3333, 0.1104], ["Ga", 0.3333, 0.6667, 0.1104], ["Ga", 0.3333, 0.1667, 0.1104], ["Ga", 0.5, 0.5, 0.1104], ["Ga", 0.6667, 0.8333, 0.1104], ["Ga", 0.5, 0.0, 0.1104], ["Ga", 0.6667, 0.3333, 0.1104], ["Ga", 0.8333, 0.6667, 0.1104], ["Ga", 0.8333, 0.1667, 0.1104], ["N", 0.1667, 0.6667, 0.1241], ["N", 0.3333, 1.0, 0.1241], ["N", 0.1667, 0.1667, 0.1241], ["N", 0.3333, 0.5, 0.1241], ["N", 0.5, 0.8333, 0.1241], ["N", 0.5, 0.3333, 0.1241], ["N", 0.6667, 0.6667, 0.1241], ["N", 0.8333, 1.0, 0.1241], ["N", 0.6667, 0.1667, 0.1241], ["N", 0.8333, 0.5, 0.1241], ["N", 0.0, 0.8333, 0.1241], ["N", 1.0, 0.3333, 0.1241], ["Ga", 0.1667, 0.6667, 0.1657], ["Ga", 0.3333, 1.0, 0.1657], ["Ga", 0.1667, 0.1667, 0.1657], ["Ga", 0.3333, 0.5, 0.1657], ["Ga", 0.5, 0.8333, 0.1657], ["Ga", 0.5, 0.3333, 0.1657], ["Ga", 0.6667, 0.6667, 0.1657], ["Ga", 0.8333, 1.0, 0.1657], ["Ga", 0.6667, 0.1667, 0.1657], ["Ga", 0.8333, 0.5, 0.1657], ["Ga", 0.0, 0.8333, 0.1657], ["Ga", 1.0, 0.3333, 0.1657], ["N", 0.0, 0.5, 0.1793], ["N", 0.1667, 0.8333, 0.1793], ["N", 0.0, 0.0, 0.1793], ["N", 0.1667, 0.3333, 0.1793], ["N", 0.3333, 0.6667, 0.1793], ["N", 0.3333, 0.1667, 0.1793], ["N", 0.5, 0.5, 0.1793], ["N", 0.6667, 0.8333, 0.1793], ["N", 0.5, 0.0, 0.1793], ["N", 0.6667, 0.3333, 0.1793], ["N", 0.8333, 0.6667, 0.1793], ["N", 0.8333, 0.1667, 0.1793], ["Ga", 0.0, 0.5, 0.2209], ["Ga", 0.1667, 0.8333, 0.2209], ["Ga", 0.0, 0.0, 0.2209], ["Ga", 0.1667, 0.3333, 0.2209], ["Ga", 0.3333, 0.6667, 0.2209], ["Ga", 0.3333, 0.1667, 0.2209], ["Ga", 0.5, 0.5, 0.2209], ["Ga", 0.6667, 0.8333, 0.2209], ["Ga", 0.5, 0.0, 0.2209], ["Ga", 0.6667, 0.3333, 0.2209], ["Ga", 0.8333, 0.6667, 0.2209], ["Ga", 0.8333, 0.1667, 0.2209], ["N", 0.1667, 0.6667, 0.2345], ["N", 0.3333, 1.0, 0.2345], ["N", 0.1667, 0.1667, 0.2345], ["N", 0.3333, 0.5, 0.2345], ["N", 0.5, 0.8333, 0.2345], ["N", 0.5, 0.3333, 0.2345], ["N", 0.6667, 0.6667, 0.2345], ["N", 0.8333, 1.0, 0.2345], ["N", 0.6667, 0.1667, 0.2345], ["N", 0.8333, 0.5, 0.2345], ["N", 0.0, 0.8333, 0.2345], ["N", 1.0, 0.3333, 0.2345], ["H", 0.3333, 1.0, 0.2562], ["H", 0.1667, 0.1667, 0.2562], ["H", 0.3333, 0.5, 0.2562], ["H", 0.5, 0.8333, 0.2562], ["H", 0.6667, 0.6667, 0.2562], ["H", 0.6667, 0.1667, 0.2562], ["H", 0.8333, 0.5, 0.2562], ["H", 0.0, 0.8333, 0.2562], ["H", 1.0, 0.3333, 0.2562], ["Ta", 0.0293, 0.3074, 0.7228], ["Ta", 0.9809, 0.4168, 0.8773], ["Ta", 0.3275, 0.4857, 0.8658], ["O", 0.0039, 0.9945, 0.9597], ["O", 0.8248, 0.7109, 0.9612], ["Ta", 0.3291, 0.144, 0.6721], ["O", 0.8438, 0.3232, 0.9139], ["O", 0.299, 0.1563, 0.9601], ["Ta", 0.9841, 0.8585, 0.6604], ["O", 0.4596, 0.481, 0.8423], ["O", 0.2881, 0.6197, 0.7453], ["O", 0.1997, 0.342, 0.635], ["O", 0.3012, 0.9342, 0.9212], ["O", 0.6382, 0.1777, 0.8077], ["O", 0.1978, 0.7787, 0.8338], ["O", 0.3513, 0.7256, 0.9585], ["O", 0.3794, 0.578, 0.6868], ["O", 0.1358, 0.6162, 0.7899], ["O", 0.1489, 0.9931, 0.6809], ["O", 0.9092, 0.1259, 0.7293], ["O", 0.5715, 0.2615, 0.8637], ["O", 0.9628, 0.4343, 0.7322], ["O", 0.8377, 0.3644, 0.8509], ["O", 0.7501, 0.5028, 0.9132], ["O", 0.9939, 0.4712, 0.6355], ["O", 0.8496, 0.9153, 0.6752], ["O", 0.4371, 0.1966, 0.7588], ["O", 0.0805, 0.3309, 0.7657], ["O", 0.4497, 0.4561, 0.9624], ["O", 0.3769, 0.8751, 0.7302], ["O", 0.7604, 0.4329, 0.7603], ["Ta", 0.8501, 0.318, 0.661], ["Ta", 0.2634, 0.1247, 0.7799], ["O", 0.8402, 0.6905, 0.6367], ["O", 0.8822, 0.0209, 0.9067], ["O", 0.531, 0.8687, 0.905], ["Ta", 0.5186, 0.0856, 0.8726], ["Ta", 0.9913, 0.6004, 0.7101], ["O", 0.3662, 0.3272, 0.6766], ["Ta", 0.6584, 0.3167, 0.9246], ["O", 0.1514, 0.5012, 0.8553], ["Ta", 0.3593, 0.4783, 0.6553], ["O", 0.7267, 0.1474, 0.6823], ["O", 0.829, 0.1578, 0.636], ["O", 0.9327, 0.204, 0.8593], ["Mg", 0.6955, 0.4142, 0.8376], ["O", 0.6723, 0.3272, 0.9627], ["Mg", 0.6964, 0.9001, 0.8815], ["O", 0.5691, 0.1216, 0.9114], ["O", 0.3198, 0.6284, 0.6352], ["O", 0.6733, 0.6674, 0.8044], ["Mg", 0.3797, 0.7236, 0.7081], ["O", 0.4816, 0.528, 0.7611], ["O", 0.843, 0.0801, 0.8035], ["Mg", 0.7246, 0.5149, 0.6573], ["Mg", 0.556, 0.0454, 0.7124], ["Ta", 0.935, 0.5145, 0.7821], ["O", 0.8701, 0.5814, 0.8102], ["Ta", 0.9862, 0.3281, 0.9424], ["O", 0.69, 0.8604, 0.9601], ["Ta", 0.8665, 0.6687, 0.8921], ["O", 0.0487, 0.6856, 0.7471], ["O", 0.7456, 0.5891, 0.8593], ["O", 0.8584, 0.1763, 0.9626], ["O", 0.0049, 0.3376, 0.6828], ["O", 0.3088, 0.3162, 0.787], ["Mg", 0.1607, 0.6462, 0.6502], ["Ta", 0.1563, 0.9242, 0.8414], ["Ta", 0.5005, 0.4974, 0.8008], ["O", 0.2446, 0.9355, 0.7733], ["O", 0.5753, 0.3802, 0.8033], ["Ta", 0.8308, 0.7485, 0.83], ["O", 0.7047, 0.3454, 0.6373], ["O", 0.9841, 0.7727, 0.8604], ["O", 0.1261, 0.801, 0.6377], ["O", 0.1599, 0.3338, 0.9579], ["O", 0.1785, 0.1585, 0.915], ["Ta", 0.7995, 0.1816, 0.8264], ["O", 0.4017, 0.6861, 0.8518], ["O", 0.8978, 0.3496, 0.7992], ["O", 0.5304, 0.016, 0.9634], ["O", 0.9327, 0.7179, 0.6916], ["O", 0.3282, 0.991, 0.8656], ["O", 0.1565, 0.6546, 0.6918], ["O", 0.363, 0.1389, 0.6337], ["O", 0.6504, 0.0451, 0.8543], ["Ta", 0.8309, 0.8559, 0.9393], ["O", 0.9898, 0.5789, 0.8907], ["Ta", 0.4349, 0.8856, 0.9354], ["O", 0.7468, 0.7465, 0.9054], ["Ta", 0.1682, 0.9787, 0.9372], ["O", 0.651, 0.1457, 0.7468], ["O", 0.5697, 0.8831, 0.6909], ["Ta", 0.2895, 0.6804, 0.8208], ["O", 0.0165, 0.9851, 0.6312], ["O", 0.2056, 0.2965, 0.8622], ["O", 0.324, 0.5404, 0.8017], ["O", 0.7804, 0.8578, 0.8492], ["O", 0.6442, 0.8761, 0.6335], ["Mg", 0.9556, 0.1178, 0.77], ["Ta", 0.6188, 0.2504, 0.7716], ["O", 0.0115, 0.4842, 0.9615], ["Ta", 0.2805, 0.4554, 0.7596], ["O", 0.0991, 0.0735, 0.7632], ["Ta", 0.3401, 0.3363, 0.934], ["O", 0.5303, 0.519, 0.6362], ["O", 0.2246, 0.3609, 0.7232], ["O", 0.3918, 0.8132, 0.7927], ["O", 0.3645, 0.4724, 0.9048], ["O", 0.4571, 0.1229, 0.6911], ["O", 0.0838, 0.0252, 0.8648], ["O", 0.005, 0.8426, 0.9163], ["O", 0.1536, 0.8628, 0.9661], ["O", 0.2658, 0.0863, 0.8189], ["Ta", 0.2625, 0.7884, 0.7615], ["O", 0.4798, 0.3069, 0.9188], ["Ta", 0.0456, 0.1455, 0.8835], ["Ta", 0.7212, 0.9746, 0.6669], ["O", 0.0049, 0.8759, 0.8129], ["O", 0.8321, 0.4555, 0.6848], ["O", 0.0707, 0.3386, 0.9047]]}, "structure_after_r2scan": {"lattice_angstrom": [[9.567, 5.524, 0.0], [-9.567, 5.524, 0.0], [0.0, 0.0, 47.03]], "sites_fractional": [["Ga", 0.9979, 0.4941, 0.5969], ["Ga", 0.1597, 0.8283, 0.5991], ["Ga", 0.0034, 0.9996, 0.5938], ["Ga", 0.1704, 0.3322, 0.5972], ["Ga", 0.3325, 0.6586, 0.5969], ["Ga", 0.3357, 0.1643, 0.5965], ["Ga", 0.5072, 0.5018, 0.5962], ["Ga", 0.6669, 0.8363, 0.597], ["Ga", 0.4983, 0.9967, 0.5903], ["Ga", 0.6709, 0.3324, 0.599], ["Ga", 0.8378, 0.6718, 0.5978], ["Ga", 0.837, 0.1628, 0.5971], ["N", 0.1662, 0.6639, 0.5841], ["N", 0.3289, 0.993, 0.583], ["N", 0.1721, 0.1675, 0.5825], ["N", 0.3386, 0.4974, 0.5823], ["N", 0.4969, 0.8287, 0.5825], ["N", 0.505, 0.3324, 0.584], ["N", 0.6706, 0.6714, 0.5835], ["N", 0.8343, 0.9986, 0.5824], ["N", 0.6682, 0.1648, 0.5837], ["N", 0.8337, 0.501, 0.5837], ["N", 0.0014, 0.8309, 0.5818], ["N", 0.0019, 0.3296, 0.583], ["Ga", 0.1664, 0.6667, 0.5424], ["Ga", 0.3304, 0.9984, 0.5411], ["Ga", 0.1678, 0.1677, 0.5413], ["Ga", 0.3339, 0.4994, 0.5414], ["Ga", 0.4993, 0.8309, 0.5408], ["Ga", 0.5011, 0.3336, 0.5421], ["Ga", 0.6678, 0.6676, 0.5418], ["Ga", 0.8333, 1.0, 0.5413], ["Ga", 0.6686, 0.1686, 0.5413], ["Ga", 0.8337, 0.5008, 0.5422], ["Ga", 0.0, 0.832, 0.5412], ["Ga", 0.0009, 0.3332, 0.5417], ["N", 0.0, 0.5, 0.5278], ["N", 0.1667, 0.8333, 0.5278], ["N", 0.0, 0.0, 0.5278], ["N", 0.1667, 0.3333, 0.5278], ["N", 0.3333, 0.6667, 0.5278], ["N", 0.3333, 0.1667, 0.5278], ["N", 0.5, 0.5, 0.5278], ["N", 0.6667, 0.8333, 0.5278], ["N", 0.5, 0.0, 0.5278], ["N", 0.6667, 0.3333, 0.5278], ["N", 0.8333, 0.6667, 0.5278], ["N", 0.8333, 0.1667, 0.5278], ["Ga", 0.0, 0.5, 0.4861], ["Ga", 0.1667, 0.8333, 0.4861], ["Ga", 0.0, 0.0, 0.4861], ["Ga", 0.1667, 0.3333, 0.4861], ["Ga", 0.3333, 0.6667, 0.4861], ["Ga", 0.3333, 0.1667, 0.4861], ["Ga", 0.5, 0.5, 0.4861], ["Ga", 0.6667, 0.8333, 0.4861], ["Ga", 0.5, 0.0, 0.4861], ["Ga", 0.6667, 0.3333, 0.4861], ["Ga", 0.8333, 0.6667, 0.4861], ["Ga", 0.8333, 0.1667, 0.4861], ["N", 0.1667, 0.6667, 0.4725], ["N", 0.3333, 1.0, 0.4725], ["N", 0.1667, 0.1667, 0.4725], ["N", 0.3333, 0.5, 0.4725], ["N", 0.5, 0.8333, 0.4725], ["N", 0.5, 0.3333, 0.4725], ["N", 0.6667, 0.6667, 0.4725], ["N", 0.8333, 1.0, 0.4725], ["N", 0.6667, 0.1667, 0.4725], ["N", 0.8333, 0.5, 0.4725], ["N", 0.0, 0.8333, 0.4725], ["N", 1.0, 0.3333, 0.4725], ["Ga", 0.1667, 0.6667, 0.4309], ["Ga", 0.3333, 1.0, 0.4309], ["Ga", 0.1667, 0.1667, 0.4309], ["Ga", 0.3333, 0.5, 0.4309], ["Ga", 0.5, 0.8333, 0.4309], ["Ga", 0.5, 0.3333, 0.4309], ["Ga", 0.6667, 0.6667, 0.4309], ["Ga", 0.8333, 1.0, 0.4309], ["Ga", 0.6667, 0.1667, 0.4309], ["Ga", 0.8333, 0.5, 0.4309], ["Ga", 0.0, 0.8333, 0.4309], ["Ga", 1.0, 0.3333, 0.4309], ["N", 0.0, 0.5, 0.4173], ["N", 0.1667, 0.8333, 0.4173], ["N", 0.0, 0.0, 0.4173], ["N", 0.1667, 0.3333, 0.4173], ["N", 0.3333, 0.6667, 0.4173], ["N", 0.3333, 0.1667, 0.4173], ["N", 0.5, 0.5, 0.4173], ["N", 0.6667, 0.8333, 0.4173], ["N", 0.5, 0.0, 0.4173], ["N", 0.6667, 0.3333, 0.4173], ["N", 0.8333, 0.6667, 0.4173], ["N", 0.8333, 0.1667, 0.4173], ["Ga", 0.0, 0.5, 0.3757], ["Ga", 0.1667, 0.8333, 0.3757], ["Ga", 0.0, 0.0, 0.3757], ["Ga", 0.1667, 0.3333, 0.3757], ["Ga", 0.3333, 0.6667, 0.3757], ["Ga", 0.3333, 0.1667, 0.3757], ["Ga", 0.5, 0.5, 0.3757], ["Ga", 0.6667, 0.8333, 0.3757], ["Ga", 0.5, 0.0, 0.3757], ["Ga", 0.6667, 0.3333, 0.3757], ["Ga", 0.8333, 0.6667, 0.3757], ["Ga", 0.8333, 0.1667, 0.3757], ["N", 0.1667, 0.6667, 0.3621], ["N", 0.3333, 1.0, 0.3621], ["N", 0.1667, 0.1667, 0.3621], ["N", 0.3333, 0.5, 0.3621], ["N", 0.5, 0.8333, 0.3621], ["N", 0.5, 0.3333, 0.3621], ["N", 0.6667, 0.6667, 0.3621], ["N", 0.8333, 1.0, 0.3621], ["N", 0.6667, 0.1667, 0.3621], ["N", 0.8333, 0.5, 0.3621], ["N", 0.0, 0.8333, 0.3621], ["N", 1.0, 0.3333, 0.3621], ["H", 0.3333, 1.0, 0.3404], ["H", 0.1667, 0.1667, 0.3404], ["H", 0.3333, 0.5, 0.3404], ["H", 0.5, 0.8333, 0.3404], ["H", 0.6667, 0.6667, 0.3404], ["H", 0.6667, 0.1667, 0.3404], ["H", 0.8333, 0.5, 0.3404], ["H", 0.0, 0.8333, 0.3404], ["H", 1.0, 0.3333, 0.3404], ["Ga", 1.0, 0.5018, 0.0001], ["Ga", 0.1633, 0.8358, 0.0038], ["Ga", 0.9999, 0.0012, 0.9997], ["Ga", 0.166, 0.3361, 0.9984], ["Ga", 0.3347, 0.6761, 0.997], ["Ga", 0.3308, 0.1665, 0.9995], ["Ga", 0.4944, 0.4985, 0.9999], ["Ga", 0.6651, 0.8359, 0.9989], ["Ga", 0.5017, 0.0033, 0.0036], ["Ga", 0.6663, 0.3338, 0.9997], ["Ga", 0.8309, 0.6721, 0.9989], ["Ga", 0.8325, 0.1665, 0.0014], ["N", 0.1669, 0.6685, 0.0131], ["N", 0.3337, 0.0039, 0.0148], ["N", 0.1653, 0.1697, 0.0131], ["N", 0.3294, 0.5059, 0.0122], ["N", 0.5004, 0.8336, 0.014], ["N", 0.4986, 0.3327, 0.0131], ["N", 0.6607, 0.666, 0.0128], ["N", 0.8328, 0.9996, 0.0136], ["N", 0.67, 0.1717, 0.0148], ["N", 0.833, 0.5046, 0.0122], ["N", 0.9945, 0.8346, 0.0151], ["N", 0.0008, 0.3353, 0.0139], ["Ga", 0.1674, 0.6662, 0.0549], ["Ga", 0.3336, 0.0015, 0.0559], ["Ga", 0.1662, 0.1672, 0.0547], ["Ga", 0.3322, 0.5011, 0.0542], ["Ga", 0.5, 0.832, 0.0552], ["Ga", 0.4998, 0.333, 0.0548], ["Ga", 0.6658, 0.6667, 0.0545], ["Ga", 0.8333, 0.9995, 0.055], ["Ga", 0.6679, 0.1681, 0.0558], ["Ga", 0.8334, 0.5011, 0.0545], ["Ga", 0.9982, 0.8334, 0.0557], ["Ga", 0.0008, 0.3336, 0.0551], ["N", 0.0, 0.5, 0.0688], ["N", 0.1667, 0.8333, 0.0688], ["N", 0.0, 0.0, 0.0688], ["N", 0.1667, 0.3333, 0.0688], ["N", 0.3333, 0.6667, 0.0688], ["N", 0.3333, 0.1667, 0.0688], ["N", 0.5, 0.5, 0.0688], ["N", 0.6667, 0.8333, 0.0688], ["N", 0.5, 0.0, 0.0688], ["N", 0.6667, 0.3333, 0.0688], ["N", 0.8333, 0.6667, 0.0688], ["N", 0.8333, 0.1667, 0.0688], ["Ga", 0.0, 0.5, 0.1104], ["Ga", 0.1667, 0.8333, 0.1104], ["Ga", 0.0, 0.0, 0.1104], ["Ga", 0.1667, 0.3333, 0.1104], ["Ga", 0.3333, 0.6667, 0.1104], ["Ga", 0.3333, 0.1667, 0.1104], ["Ga", 0.5, 0.5, 0.1104], ["Ga", 0.6667, 0.8333, 0.1104], ["Ga", 0.5, 0.0, 0.1104], ["Ga", 0.6667, 0.3333, 0.1104], ["Ga", 0.8333, 0.6667, 0.1104], ["Ga", 0.8333, 0.1667, 0.1104], ["N", 0.1667, 0.6667, 0.1241], ["N", 0.3333, 1.0, 0.1241], ["N", 0.1667, 0.1667, 0.1241], ["N", 0.3333, 0.5, 0.1241], ["N", 0.5, 0.8333, 0.1241], ["N", 0.5, 0.3333, 0.1241], ["N", 0.6667, 0.6667, 0.1241], ["N", 0.8333, 1.0, 0.1241], ["N", 0.6667, 0.1667, 0.1241], ["N", 0.8333, 0.5, 0.1241], ["N", 0.0, 0.8333, 0.1241], ["N", 1.0, 0.3333, 0.1241], ["Ga", 0.1667, 0.6667, 0.1657], ["Ga", 0.3333, 1.0, 0.1657], ["Ga", 0.1667, 0.1667, 0.1657], ["Ga", 0.3333, 0.5, 0.1657], ["Ga", 0.5, 0.8333, 0.1657], ["Ga", 0.5, 0.3333, 0.1657], ["Ga", 0.6667, 0.6667, 0.1657], ["Ga", 0.8333, 1.0, 0.1657], ["Ga", 0.6667, 0.1667, 0.1657], ["Ga", 0.8333, 0.5, 0.1657], ["Ga", 0.0, 0.8333, 0.1657], ["Ga", 1.0, 0.3333, 0.1657], ["N", 0.0, 0.5, 0.1793], ["N", 0.1667, 0.8333, 0.1793], ["N", 0.0, 0.0, 0.1793], ["N", 0.1667, 0.3333, 0.1793], ["N", 0.3333, 0.6667, 0.1793], ["N", 0.3333, 0.1667, 0.1793], ["N", 0.5, 0.5, 0.1793], ["N", 0.6667, 0.8333, 0.1793], ["N", 0.5, 0.0, 0.1793], ["N", 0.6667, 0.3333, 0.1793], ["N", 0.8333, 0.6667, 0.1793], ["N", 0.8333, 0.1667, 0.1793], ["Ga", 0.0, 0.5, 0.2209], ["Ga", 0.1667, 0.8333, 0.2209], ["Ga", 0.0, 0.0, 0.2209], ["Ga", 0.1667, 0.3333, 0.2209], ["Ga", 0.3333, 0.6667, 0.2209], ["Ga", 0.3333, 0.1667, 0.2209], ["Ga", 0.5, 0.5, 0.2209], ["Ga", 0.6667, 0.8333, 0.2209], ["Ga", 0.5, 0.0, 0.2209], ["Ga", 0.6667, 0.3333, 0.2209], ["Ga", 0.8333, 0.6667, 0.2209], ["Ga", 0.8333, 0.1667, 0.2209], ["N", 0.1667, 0.6667, 0.2345], ["N", 0.3333, 1.0, 0.2345], ["N", 0.1667, 0.1667, 0.2345], ["N", 0.3333, 0.5, 0.2345], ["N", 0.5, 0.8333, 0.2345], ["N", 0.5, 0.3333, 0.2345], ["N", 0.6667, 0.6667, 0.2345], ["N", 0.8333, 1.0, 0.2345], ["N", 0.6667, 0.1667, 0.2345], ["N", 0.8333, 0.5, 0.2345], ["N", 0.0, 0.8333, 0.2345], ["N", 1.0, 0.3333, 0.2345], ["H", 0.3333, 1.0, 0.2562], ["H", 0.1667, 0.1667, 0.2562], ["H", 0.3333, 0.5, 0.2562], ["H", 0.5, 0.8333, 0.2562], ["H", 0.6667, 0.6667, 0.2562], ["H", 0.6667, 0.1667, 0.2562], ["H", 0.8333, 0.5, 0.2562], ["H", 0.0, 0.8333, 0.2562], ["H", 1.0, 0.3333, 0.2562], ["Ta", 0.0379, 0.3121, 0.724], ["Ta", 0.98, 0.4097, 0.8759], ["Ta", 0.3301, 0.4812, 0.8652], ["O", 0.0001, 0.9916, 0.9595], ["O", 0.8212, 0.7095, 0.9612], ["Ta", 0.3337, 0.1444, 0.672], ["O", 0.8427, 0.3181, 0.9125], ["O", 0.2962, 0.1551, 0.9604], ["Ta", 0.9872, 0.8598, 0.6607], ["O", 0.4666, 0.4734, 0.8434], ["O", 0.2982, 0.6205, 0.746], ["O", 0.2018, 0.341, 0.6353], ["O", 0.2968, 0.9293, 0.9222], ["O", 0.6233, 0.1537, 0.8088], ["O", 0.2083, 0.7825, 0.8344], ["O", 0.3534, 0.7283, 0.9582], ["O", 0.3812, 0.5789, 0.687], ["O", 0.1385, 0.6081, 0.7904], ["O", 0.1515, 0.9975, 0.6808], ["O", 0.9201, 0.1306, 0.7304], ["O", 0.6031, 0.2532, 0.8752], ["O", 0.9703, 0.4395, 0.7334], ["O", 0.8419, 0.365, 0.8478], ["O", 0.7516, 0.5024, 0.9123], ["O", 0.9967, 0.4729, 0.6358], ["O", 0.8526, 0.9161, 0.6757], ["O", 0.458, 0.2012, 0.7613], ["O", 0.0893, 0.3354, 0.767], ["O", 0.4462, 0.4557, 0.9624], ["O", 0.3868, 0.8769, 0.7314], ["O", 0.7636, 0.4493, 0.7581], ["Ta", 0.8554, 0.3196, 0.6615], ["Ta", 0.2797, 0.1259, 0.7806], ["O", 0.8419, 0.6896, 0.6373], ["O", 0.8811, 0.0171, 0.9067], ["O", 0.524, 0.8825, 0.9006], ["Ta", 0.5262, 0.0584, 0.8775], ["Ta", 0.9927, 0.6017, 0.7104], ["O", 0.373, 0.3286, 0.6769], ["Ta", 0.6513, 0.3114, 0.9219], ["O", 0.1525, 0.4964, 0.8545], ["Ta", 0.361, 0.4775, 0.6558], ["O", 0.7307, 0.1488, 0.6827], ["O", 0.8342, 0.1607, 0.6362], ["O", 0.9316, 0.2031, 0.8599], ["Mg", 0.6719, 0.3941, 0.8444], ["O", 0.6691, 0.3249, 0.9607], ["Mg", 0.6995, 0.8933, 0.8802], ["O", 0.5634, 0.1062, 0.9174], ["O", 0.3205, 0.6276, 0.6353], ["O", 0.6791, 0.6682, 0.805], ["Mg", 0.3946, 0.7271, 0.7096], ["O", 0.4916, 0.5277, 0.7618], ["O", 0.8559, 0.0918, 0.8036], ["Mg", 0.726, 0.5134, 0.6577], ["Mg", 0.5619, 0.0487, 0.7136], ["Ta", 0.9377, 0.5227, 0.7794], ["O", 0.8924, 0.6065, 0.8068], ["Ta", 0.9809, 0.3253, 0.9415], ["O", 0.6839, 0.8579, 0.9593], ["Ta", 0.8735, 0.6673, 0.8918], ["O", 0.0573, 0.6898, 0.7473], ["O", 0.7553, 0.5879, 0.8585], ["O", 0.8566, 0.1748, 0.9624], ["O", 0.0084, 0.341, 0.6838], ["O", 0.322, 0.3174, 0.7877], ["Mg", 0.1632, 0.6475, 0.6507], ["Ta", 0.1668, 0.9294, 0.8419], ["Ta", 0.5112, 0.495, 0.8015], ["O", 0.2524, 0.9339, 0.7746], ["O", 0.592, 0.3819, 0.8061], ["Ta", 0.8425, 0.7489, 0.8294], ["O", 0.7072, 0.3458, 0.6376], ["O", 0.9936, 0.7732, 0.8604], ["O", 0.1273, 0.8016, 0.638], ["O", 0.1573, 0.332, 0.9577], ["O", 0.1755, 0.1573, 0.9157], ["Ta", 0.7923, 0.1793, 0.8258], ["O", 0.4031, 0.6802, 0.8522], ["O", 0.8611, 0.3398, 0.7942], ["O", 0.5199, 0.0111, 0.9655], ["O", 0.9372, 0.7215, 0.6921], ["O", 0.3474, 0.9973, 0.8656], ["O", 0.1561, 0.6548, 0.6922], ["O", 0.3664, 0.1377, 0.6336], ["O", 0.6587, 0.0377, 0.8547], ["Ta", 0.826, 0.8521, 0.9386], ["O", 0.9898, 0.5729, 0.8897], ["Ta", 0.4366, 0.8916, 0.9357], ["O", 0.7457, 0.7437, 0.9048], ["Ta", 0.1644, 0.9794, 0.9378], ["O", 0.6673, 0.156, 0.7469], ["O", 0.5765, 0.8846, 0.6918], ["Ta", 0.2896, 0.6756, 0.8211], ["O", 0.0171, 0.9856, 0.6314], ["O", 0.2049, 0.2924, 0.8618], ["O", 0.335, 0.5392, 0.8025], ["O", 0.7914, 0.8568, 0.8491], ["O", 0.6465, 0.8787, 0.6338], ["Mg", 0.9715, 0.1208, 0.7709], ["Ta", 0.644, 0.2603, 0.7731], ["O", 0.0086, 0.4811, 0.961], ["Ta", 0.2911, 0.4564, 0.7608], ["O", 0.1178, 0.0804, 0.7632], ["Ta", 0.3352, 0.3362, 0.934], ["O", 0.5304, 0.5199, 0.6361], ["O", 0.2312, 0.362, 0.7241], ["O", 0.3956, 0.8086, 0.7933], ["O", 0.3633, 0.4722, 0.9046], ["O", 0.458, 0.1172, 0.691], ["O", 0.0945, 0.0259, 0.8664], ["O", 0.0033, 0.8384, 0.9166], ["O", 0.1505, 0.863, 0.9665], ["O", 0.2787, 0.0929, 0.8201], ["Ta", 0.2695, 0.7869, 0.7622], ["O", 0.4734, 0.3044, 0.9189], ["Ta", 0.045, 0.1438, 0.8832], ["Ta", 0.7254, 0.9765, 0.6672], ["O", 0.0184, 0.888, 0.814], ["O", 0.8346, 0.4557, 0.6853], ["O", 0.0714, 0.3358, 0.9042]]}, "definitions": "The barrier for holes is the channel's valence edge less the insulator's, and that for electrons is the insulator's conduction edge less the channel's. By our own rule, the glass's valence edge passes over one filled level for every 20 anions, which in oxides usually puts it 0.2 to 0.7 eV under the highest, and with nitrogen can put it further. Its conduction edge passes over up to as many empty levels that are spread over fewer than ten atoms.", "run_times": ["r²SCAN and HSE06 on the channel's crystal (4 atoms): 11 s on 16 vCPUs (Intel Xeon).", "melt, quench and vibrations of the glass with PET-MAD, 6 runs (96 atoms): 1,979 to 2,067 s each on 4 vCPUs (AMD EPYC).", "r²SCAN relaxation of the glass in the DFT code, 6 runs (96 atoms): 147 to 316 s each on 16 vCPUs (AMD EPYC).", "levels of the glass in the DFT code, once with HSE06 and twice with dielectric-dependent PBE0, 6 runs (96 atoms): 260 to 437 s each on 16 vCPUs (AMD EPYC, Intel Xeon).", "melt and quench of the insulator on the channel with PET-MAD, 10 runs (289 atoms): 551 to 1,463 s each on 16 vCPUs (AMD EPYC, Intel Xeon).", "r²SCAN relaxation of the stack in the DFT code, 10 runs (379 atoms): 407 to 1,831 s each on 16 vCPUs (Intel Xeon)."]}